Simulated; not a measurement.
{"formula": "Cu2InIrO6", "space_group": "C2/c", "property": "orbital make-up of the electronic states", "method": {"name": "r²SCAN+U (U = 3 eV on Cu), with Löwdin's projections of the states", "program": "our DFT code", "known_error": "In our tests on eleven compounds of Cr to Ni, VASP's U, which acts on other orbitals than our DFT code's, gave the d states 1 to 9 points more of the valence edge, in one made the lowest empty state another band's, and moved the d states' centre up by up to 0.4 eV and the anion's p down by up to 0.6 in the five where those were compared, while another choice of orbitals often changes a share by 10 to 60% of itself."}, "notes": ["Our DFT code projects the states on free atoms' orbitals, made orthogonal by Löwdin's method, and our own script averages over energy, so counts and shares are approximate.", "A shell's centre is the mean energy of the middle 80% of its filled states, over all its element's atoms, and its marks are the means around their 10% and 90% points. Its count includes its share of the bonds, so a formally empty shell has one too.", "What a shell has below the lowest energy that is counted, as in the 2s bands of N, O and F, is left out, so its count can be short.", "Energies are from the valence-band top, and states are counted down to −12 eV, or −17 for In 5s. A shell may have gaps between its marks, so its centre is a mean and needn't be a level. Weight in a distant band can pull a mark far out, and the centre too.", "The U lowers the filled states of the shell that it acts on and raises the empty ones, so these figures depend on its size.", "The shares of the highest filled and the lowest empty state are means over any states that are degenerate with them. Those within 0.3 eV can differ, since a flatter band nearby can outweigh that state.", "The rest of the states lies in shells that aren't named, such as most elements' outer s, or in no orbital, as between the atoms. Most metals' empty p shells aren't projected on, so their neighbours' counts and shares take in part of that weight.", "These states are calculated without spin–orbit coupling, which would split In 5p and Ir 5d.", "The remaining notes are on the crystal's structure and ground state.", "In our tests on ten oxides and oxychlorides of divalent Cu, the gap in r²SCAN with a U missed measured ones by 0.4 eV on average, and was from 1.0 too narrow to 0.4 too wide.", "r²SCAN+U can choose the wrong magnetic order, or give one to a crystal that really has none.", "Where Cu is beyond divalent, the gap and the moments can be false: r²SCAN with a U gave both to LaCuO₃, whose films are paramagnetic metals (Wang et al., arXiv:2504.07369, 2025)."], "caution": "The crystal's structure or ground state is in some doubt; see the notes after the results.", "structure": {"cell": {"a": 9.633, "b": 9.053, "c": 5.474, "beta": 96.96}, "sites": [["Cu", "8f", 0.1783, 0.0936, 0.2982], ["In", "4e", 0, 0.4105, 0.25], ["Ir", "4e", 0, 0.7747, 0.25], ["O", "8f", 0.1083, 0.2415, 0.0685], ["O", "8f", 0.1098, 0.3967, 0.6198], ["O", "8f", 0.1232, 0.0864, 0.6385]], "relaxed_in": "r²SCAN+U (U = 3 eV on Cu)", "starting_structure": "a calculated one from the Alexandria database"}, "values": {"filled_shells": {"Cu 3d": {"electrons_per_atom": 9.4, "centre_eV": -2.92, "lower_mark_eV": -5.3, "upper_mark_eV": -1.1}, "In 5s": {"electrons_per_atom": 0.6, "centre_eV": -5.73, "lower_mark_eV": -7.5, "upper_mark_eV": -2.0}, "In 5p": {"electrons_per_atom": 0.7, "centre_eV": -4.6, "lower_mark_eV": -7.0, "upper_mark_eV": -1.7}, "Ir 5d": {"electrons_per_atom": 6.3, "centre_eV": -4.45, "lower_mark_eV": -7.3, "upper_mark_eV": -0.4}, "O 2p": {"electrons_per_atom": 4.9, "centre_eV": -4.07, "lower_mark_eV": -6.9, "upper_mark_eV": -1.2}}, "shares_within_0.3_eV_of_the_valence_band_top_percent": {"O 2p": 40, "Ir 5d": 33, "Cu 3d": 20, "In 5p": 1, "In 5s": 1, "the rest": 5}, "shares_within_0.3_eV_of_the_conduction_band_bottom_percent": {"O 2p": 44, "Ir 5d": 35, "Cu 3d": 17, "In 5p": 1, "the rest": 3}, "shares_of_the_highest_filled_state_percent": {"O 2p": 45, "Ir 5d": 36, "Cu 3d": 12, "In 5p": 1, "In 5s": 1, "the rest": 4}, "shares_of_the_lowest_empty_state_percent": {"O 2p": 41, "Ir 5d": 40, "Cu 3d": 14, "the rest": 4}}, "ground_state": {"method": "r²SCAN+U", "program": "our DFT code", "energy_above_hull_meV_per_atom": 139, "magnetic_order": "antiferromagnetic"}, "notes_on_the_results": {"notes": ["The remaining notes are on the crystal's structure and ground state.", "The electrons with a U may settle in several states, and this is the lowest that a search found in this cell."]}, "run_times": {"this_property": ["Our DFT code, r²SCAN+U single point with density of states (20 atoms, 150 k-points, 810-point k-mesh for the density of states, spin-polarised): 3.4 min on 16 vCPUs (AMD EPYC)."]}}